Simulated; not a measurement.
{"formula": "Li4PmTm3Te8", "space_group": "R-3m", "property": "effective masses", "method": {"name": "r²SCAN+rVV10 without spin–orbit coupling or phonons, as the bare bands' conductivity masses, averaged over each edge's carriers at 300 K", "program": "Our DFT code and BoltzTraP2 26.3.1", "known_error": "We have no test with 4f electrons in the core, and in our tests against HSE06 with spin–orbit coupling, r²SCAN's mean masses were 8% off for the electrons of 12 semiconductors and 13% off for the holes of nine, which were mostly too light."}, "notes": ["A carrier's mass is the harmonic mean over directions.", "The distance to the next band is the least at one k-point, among the states within 0.1 eV of the edge.", "Spin–orbit coupling on its heavy atoms can change the masses markedly.", "Real 4f levels, which are left out, can lie within the gap, and then take the place of a band edge.", "The calculated cell is nearly 4 copies of a smaller one. That folds the bands, so the next band can be the same one, brought from another wavevector.", "The remaining notes are on the crystal's structure and ground state.", "Pm and Tm are calculated as trivalent, with their 4f electrons held in the core, so those moments and levels are left out. Their PAW files are pslibrary's, regenerated with an added f projector that was set by agreement with VASP.", "Tm's empty 4f level may really lie below the conduction band, and narrow the gap.", "The gap in r²SCAN+rVV10 is typically 20 to 30% too narrow, by our tests.", "With spin–orbit coupling a gap in r²SCAN+rVV10 is usually too narrow, so it needn't be nearer the real one than the gap without.", "The ground state's values with spin–orbit coupling are our DFT code's without it, plus the changes that VASP finds in r²SCAN, since our DFT code can't add it with our PAW files that hold 4f electrons in the core."], "caution": "The crystal's structure or ground state is in some doubt; see the notes after the results.", "values": {"electron_mass_mₑ": 0.43, "electron_masses_by_direction_mₑ": {"in the ab plane": 0.39, "along c": 0.54}, "electron_density_of_states_mass_mₑ": 0.93, "effective_density_of_conduction_states_at_300_K_per_cm3": 2.3e+19, "distance_to_the_next_conduction_band_eV": 0.0, "hole_mass_mₑ": 0.58, "hole_masses_by_direction_mₑ": {"in the ab plane": 0.83, "along c": 0.36}, "hole_density_of_states_mass_mₑ": 1.8, "effective_density_of_valence_states_at_300_K_per_cm3": 6.1e+19, "distance_to_the_next_valence_band_eV": 0.0}, "structure": {"cell": {"a": 8.616, "c": 21.025}, "sites": [["Li", "3a", 0, 0, 0], ["Li", "9e", 0.5, 0, 0], ["Pm", "3b", 0, 0, 0.5], ["Tm", "9d", 0.5, 0, 0.5], ["Te", "6c", 0, 0, 0.2501], ["Te", "18h", 0.1626, 0.8374, 0.0817]], "relaxed_in": "r²SCAN+rVV10", "starting_structure": "a calculated one from the Alexandria database"}, "ground_state": {"method": "r²SCAN+rVV10", "program": "our DFT code", "energy_above_hull_meV_per_atom": 5, "magnetic_order_without_4f_moments": "none"}, "notes_on_the_results": {"notes": ["Two bands meet at the conduction bottom, to within 5 meV.", "The remaining notes are on the crystal's structure and ground state.", "The ground state's band edges weren't searched for again with spin–orbit coupling, so its gap with that may be too wide."]}, "run_times": {"this_property": ["Our DFT code, r²SCAN+rVV10 single point with band energies, 6 runs (16 atoms, 3×3×3 k-mesh): from 17 s (bands at 19 k-points) to 46 s (bands at 320 k-points) on 16 vCPUs (Intel Xeon), summing to 3.2 min.", "Our DFT code, r²SCAN+rVV10 single point with band energies (16 atoms, 3×3×3 k-mesh, bands at 1 k-point): 18 s on 4 vCPUs (Intel Xeon).", "BoltzTraP2, band interpolation and Boltzmann transport (16 atoms, 6 bands, 600 irreducible k-points): 13 s on 4 vCPUs (Intel Xeon).", "Together these used 54 vCPU-minutes."]}}